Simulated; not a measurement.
{"material": "amorphous Si₆₆Ba₃₄ oxide", "nominal_atomic_percent": {"Ba": 12.78, "O": 62.41, "Si": 24.81}, "how_its_cells_were_made": "The learned potential PET-MAD-S 1.6 cooled 6 melts of about 101 atoms (starting temperature 4000 to 4400 K) at 88 to 96 K/ps, with its pressure corrected to DFT's, to 45% of their starting temperature, and then to 300 K in a few ps. VASP, in r²SCAN+rVV10 without spin, then relaxed each glass's atoms and volume at 0 K. Springs kept the hot anions from pairing. So fast a quench leaves more disorder than a real glass has, and the composition may really crystallise or unmix.", "cell": "Number 2 of 6. One cell's values scatter about the glass's.", "atoms_in_the_cell": {"Ba": 13, "O": 63, "Si": 25}, "structure": {"method": "A learned potential's quench, last relaxed in r²SCAN+rVV10 by our DFT code.", "cubic_cell_side_angstrom": 11.536, "positions_angstrom": {"Ba": [[8.71, 7.34, 8.75], [9.39, 8.74, 1.26], [2.73, 2.3, 2.27], [0.93, 10.39, 10.93], [7.01, 2.46, 4.87], [2.89, 7.74, 2.58], [6.72, 5.26, 1.51], [10.19, 1.56, 0.8], [6.46, 4.16, 8.76], [10.95, 7.74, 4.37], [2.8, 2.79, 6.48], [10.78, 1.61, 4.49], [10.5, 10.47, 7.02]], "O": [[8.8, 3.23, 3.09], [2.22, 5.5, 6.6], [3.05, 0.77, 9.92], [6.07, 11.53, 6.65], [1.19, 6.69, 9.56], [6.18, 10.19, 1.4], [5.62, 4.56, 6.35], [9.67, 10.78, 10.92], [5.56, 0.9, 8.99], [0.13, 7.08, 7.2], [2.04, 7.71, 5.09], [1.92, 8.86, 8.17], [2.05, 5.37, 0.08], [6.44, 9.01, 6.23], [0.21, 9.33, 2.2], [3.14, 1.02, 4.74], [1.19, 6.04, 3.02], [4.42, 0.06, 2.72], [4.4, 10.17, 5.0], [9.82, 4.33, 0.94], [9.38, 5.98, 2.94], [0.02, 0.24, 9.02], [8.69, 6.5, 11.39], [11.52, 10.48, 4.61], [7.37, 2.08, 7.46], [9.06, 11.02, 2.58], [1.29, 1.89, 11.53], [11.02, 8.74, 9.15], [8.82, 11.48, 5.26], [11.53, 5.27, 5.24], [7.34, 9.67, 10.67], [0.52, 0.5, 2.45], [10.47, 4.93, 10.06], [3.96, 8.06, 9.54], [4.32, 9.89, 7.63], [6.95, 3.29, 11.45], [6.33, 6.83, 9.24], [0.0, 4.51, 7.72], [4.8, 10.46, 10.67], [8.86, 4.78, 8.05], [5.02, 1.39, 11.47], [1.46, 2.49, 8.87], [5.51, 8.01, 0.03], [10.33, 2.58, 8.9], [8.89, 8.01, 6.27], [7.57, 0.77, 11.08], [4.18, 6.19, 4.78], [6.72, 11.24, 3.81], [11.23, 3.89, 3.04], [7.95, 11.25, 8.69], [3.31, 3.39, 10.42], [1.93, 8.06, 0.17], [6.78, 6.77, 5.01], [6.03, 4.57, 3.78], [0.22, 1.62, 6.77], [3.89, 7.4, 7.04], [8.07, 9.04, 4.06], [6.58, 1.36, 1.87], [11.26, 6.6, 0.29], [4.14, 4.27, 1.3], [2.33, 10.32, 3.37], [1.9, 3.65, 4.29], [4.54, 5.7, 10.69]], "Si": [[3.52, 8.56, 8.08], [5.92, 9.58, 11.45], [1.25, 6.73, 11.21], [8.31, 10.71, 3.96], [10.01, 5.6, 11.46], [6.0, 11.46, 2.41], [8.23, 11.03, 10.31], [3.05, 6.75, 5.81], [3.52, 11.18, 4.08], [5.69, 5.49, 5.04], [6.82, 0.69, 7.93], [4.61, 0.47, 10.21], [0.66, 10.57, 3.15], [7.56, 8.14, 5.4], [0.58, 5.59, 6.71], [5.11, 7.13, 10.18], [9.73, 4.46, 2.62], [0.83, 4.76, 3.85], [0.66, 7.85, 8.57], [6.56, 1.82, 0.29], [2.21, 2.18, 10.27], [3.51, 4.67, 11.45], [5.31, 10.13, 6.34], [0.09, 1.69, 8.36], [10.2, 4.19, 8.64]]}}, "density": {"method": "The volume that VASP's r²SCAN+rVV10 gave after the learned potential's quench.", "known_error": "It was 4% from the measured density (root mean square) in 45 oxide glasses and dense films.", "g_per_cm3": 3.78}, "thermal_conductivity": {"method": "Calculated by the harmonic theory of Allen and Feldman, in r²SCAN+rVV10 without spin, by our plane-wave PAW DFT code. That relaxed the cell's atoms again at its volume, to 0.003 eV/Å, and found its force constants by perturbation theory, at 500 eV and Γ. They were interpolated to 4×4×4 wavevectors, with the long-ranged forces of the Born charges. A mode's diffusivity sums its couplings to the others by the heat flux, and we gave that sum's delta function a Gaussian's standard deviation of 1.2 meV, which is four spacings of the lower half of the modes. The modes have Bose–Einstein statistics, and the structure is frozen at every temperature. Anharmonicity, the long free paths of sound waves, any electrons' heat and a film's interfaces are left out.", "known_error": "It usually reads low, and it failed its check on films. For about 55 bulk oxide glasses at room temperature, it gave a median 0.8 of the measured value, and 0.65 to 1.1 for eight in ten. About a quarter of those were measured as diffusivities, which we multiplied by our own heat capacities. For 19 oxide and nitride films the median was 0.8 too, but that range was 0.5 to 1.6, and it predicted the changes between one laboratory's films no better than assuming none. In–Zn and In–Ga–Zn oxides read 0.45 to 0.75, and no oxide of Hf or Zr could be checked. Other temperatures are nearly unchecked, and the cold values can be much lower still, as Si₃N₄'s was at 100 K.", "cautions": ["Some of these results are doubtful; see the notes after them."], "at_300_k_w_per_m_k": 0.529, "along_x_y_and_z_at_300_k_w_per_m_k": [0.474, 0.519, 0.594], "by_temperature_w_per_m_k": {"100 K": 0.315, "150 K": 0.399, "200 K": 0.456, "250 K": 0.497, "300 K": 0.529, "400 K": 0.574, "500 K": 0.603, "600 K": 0.622}, "notes_on_the_results": {"cautions": ["In this cell, some interpolated modes away from Γ are imaginary, and are left out."]}}, "dielectric_response": {"method": "Perturbation theory in r²SCAN+rVV10 by our DFT code, on a shifted 2×2×2 mesh, with the ions' part from the harmonic modes at Γ. One soft mode can dominate that part in a cell.", "known_error": "These weren't themselves checked against measurements. In 356 oxide cells both constants were a median 2% above those of a method in VASP, whose static constant erred by about 25% against measured oxides. That one was 1.6 to 1.8 times too high for five of nine films with much La or Zr, and only 0.4 to 0.6 of the four highest measured constants, those of Nb₂O₅, SrTa₂O₆, LaLuO₃ and a bismuth borate.", "electronic_dielectric_constant": 2.69, "static_dielectric_constant": 10.4, "mean_born_charges_e": {"Ba": 2.63, "O": -1.8, "Si": 3.16}}, "run_times": ["r²SCAN+rVV10 relaxation, perturbation theory with a field and Allen–Feldman sums in our DFT code (101 atoms): 637 s on 16 vCPUs (AMD EPYC)."]}